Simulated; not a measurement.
{"formula": "Rb2InNpBr6", "space_group": "P2_1/c", "property": "relaxed structure and formation energy", "method": {"name": "r²SCAN+rVV10", "program": "dft", "known_error": "On compounds of Pa to Cm in our tests, with or without rVV10, it missed over 50 measured formation enthalpies by 0.07 to 0.08 eV per atom and 147 volumes by 2.2% on average."}, "notes": ["A learned potential took the relaxation's first steps, and DFT finished it. No distortion of lower symmetry was looked for, except any that an order of spins or orbitals brings, so the crystal may be unstable against one.", "The values with spin–orbit coupling rest on a further run, with no atom moved and the spins started along c. All the others leave it out. With Pa to Cm we haven't tested the coupling's effect on the formation energy against measurement, and it can differ much between functionals and between programs.", "The hull is built from a list of measured and predicted phases of these elements, in the same method. Most of those were relaxed by a learned potential and then loosely by DFT, which in a few left the potential's cell as it was.", "In our tests the cohesive energies of Th to Cm missed by up to 1 eV per atom.", "A label such as Br1 counts that element's sites, in the structure's order.", "The formation energy is relative to bcc Rb, fcc In, α-Np and solid Br₂.", "Our list of phases has no other structure of this formula, so none was compared.", "A partly filled 5f shell has several states in r²SCAN, and a calculation can end in one that is up to 0.1 eV per atom above the lowest, with another gap and another ranking of the magnetic orders.", "The moments on neptunium are the spins alone, without the orbital moment, which opposes the spin and is usually as large or larger. The real moments on neptunium, and their order, may be quite different, or they may vanish.", "Neptunium has no stable isotope, so this crystal is radioactive.", "With spin–orbit coupling a gap in r²SCAN+rVV10 is usually too narrow, so it needn't be nearer the real one than the gap without.", "r²SCAN+rVV10 can choose the wrong magnetic order, or give one to a crystal that really has none."], "caution": "Some of these results are doubtful; see the notes after them.", "structure": {"cell": {"a": 7.6, "b": 8.713, "c": 13.258, "beta": 121.63}, "sites": [["Rb", "4e", 0.2036, 0.0956, 0.7504], ["In", "2a", 0, 0, 0], ["Np", "2d", 0.5, 0, 0.5], ["Br", "4e", 0.1323, 0.1687, 0.4467], ["Br", "4e", 0.2825, 0.7091, 0.4372], ["Br", "4e", 0.392, 0.0493, 0.2592]], "relaxed_in": "r²SCAN+rVV10", "before_relaxation": {"source": "a calculated one from the Alexandria database", "space_group": "P2_1/c", "cell": {"a": 8.068, "b": 8.656, "c": 14.071, "beta": 124.17}, "sites": [["Rb", "4e", 0.2197, 0.0776, 0.7491], ["In", "2a", 0, 0, 0], ["Np", "2d", 0.5, 0, 0.5], ["Br", "4e", 0.1542, 0.1822, 0.4434], ["Br", "4e", 0.2668, 0.7172, 0.4384], ["Br", "4e", 0.3843, 0.0442, 0.2661]]}}, "values": {"formation_energy_eV_per_atom": -1.713, "energy_above_hull_meV_per_atom": 52, "cohesive_energy_eV_per_atom": 3.52, "band_gap_eV": 1.8, "gap_is_direct": false, "least_direct_gap_eV": 1.82, "density_g_per_cm3": 4.45, "volume_Å3_per_atom": 37.37, "magnetic_order": "ferromagnetic", "kind_of_order_is_decided_in_this_method": false, "net_moment_μB_per_formula_unit": 4.0, "formation_energy_with_spin_orbit_eV_per_atom": -1.686, "band_gap_with_spin_orbit_eV": 1.68, "dimensions_of_bonding": 3, "is_polar": false, "nearest_neighbours_Å": {"Np–Br": 2.88, "In–Br": 3.18, "Rb–Br": 3.39}, "neighbours": {"Rb": "8 Br at 3.39 to 4.05 Å [1 more Br at 4.64 Å]", "In": "6 Br (2 at 3.18, 2 at 3.24 and 2 at 3.25 Å) [InBr₆ octahedron, angles 83 to 97°]", "Np": "6 Br (2 at 2.88 and 4 at 2.90 Å) [NpBr₆ octahedron]", "Br1": "1 Np at 2.90 Å, 1 In at 3.25 Å and 3 Rb (1 at 3.41, 1 at 3.57 and 1 at 3.82 Å)", "Br2": "1 Np at 2.90 Å, 1 In at 3.24 Å and 3 Rb (1 at 3.46, 1 at 3.62 and 1 at 4.05 Å)", "Br3": "1 Np at 2.88 Å, 1 In at 3.18 Å and 2 Rb at 3.39 Å"}, "lowest_mixture_of_other_formulas": [{"formula": "Rb2NpBr5", "space_group": "Pnma", "share_of_atoms": 0.8, "formation_energy_eV_per_atom": -2.021, "structure_is_by_analogy": true}, {"formula": "InBr", "space_group": "Cmcm", "share_of_atoms": 0.2, "formation_energy_eV_per_atom": -0.741, "structure_is_from": "the Materials Project"}], "energy_above_that_mixture_meV_per_atom": 52}, "notes_on_the_results": {"notes": ["Through its 6 Br, In shares corners with 6 Np. Through its 6 Br, Np shares corners with 6 In. That count leaves out Rb.", "The magnetic order is undecided, since the lowest states are too close to rank with confidence. The spins lie 7.6 Å or more apart and hardly couple, so they would be paramagnetic at all but the lowest temperatures.", "The band gap is indirect, from the zone-boundary point k = (0, 0.5, 0.5) to the zone-boundary point k = (0.5, 0.5, −0.5). Both edges of the gap belong to the majority spin. The least direct gap within one spin lies at the zone-boundary point k = (0, 0.5, 0.5). r²SCAN puts the filled 5f levels of neptunium too high and the empty ones too low, so the real gap may be much wider than r²SCAN's, as it was by 1.5 to 2 eV in our tests of three dioxides. Here k is in the reciprocal axes of the conventional cell."]}, "run_times": {"relaxation_and_ground_state": ["The learned potential PET-OMat, first guess at the structure, which DFT may not use (20 atoms): 7 s on 4 vCPUs (Intel Xeon).", "r²SCAN+rVV10 single point, 17 runs (spin-polarised): from 34 s (20 atoms, 12 k-points, light settings) to 11 min (20 atoms, 60 k-points) on 16 vCPUs (Intel Xeon), summing to 34 min.", "r²SCAN+rVV10 relaxation, 6 runs (spin-polarised): from 2.6 min (20 atoms, 12 k-points, 2 steps) to 48 min (40 atoms, 9 k-points, 12 steps) on 16 vCPUs (Intel Xeon), summing to 88 min.", "r²SCAN+rVV10 relaxation (20 atoms, 60 k-points, spin-polarised, 2 steps): 14 min on 32 vCPUs (Intel Xeon).", "r²SCAN+rVV10 single point with band energies, 3 runs (20 atoms, spin-polarised): from 96 s (60 k-points, bands at 41 k-points) to 4.5 min (60 k-points, bands at 63 k-points) on 16 vCPUs, summing to 8.2 min.", "r²SCAN+rVV10+SOC single point with band energies, 2 runs (20 atoms, 12 k-points): 12 min (bands at 15 k-points) and 2.2 h (with a search for the band edges over many further k-points) on 16 vCPUs (Intel Xeon).", "Together these used 82 vCPU-hours."]}}